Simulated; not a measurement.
{"formula": "Ag2InAlTe4", "space_group": "I-4", "property": "dielectric response", "method": {"name": "r²SCAN perturbation theory for the field, and r²SCAN+rVV10 finite displacements for the vibrations, at 0 K", "program": "dft", "known_error": "In our tests against measurements, in r²SCAN, electronic permittivities over 5, in transition metals' compounds, were typically 16% too high (12 crystals), and static ones under 20 in those compounds were 13% off (10, mostly measured at room temperature)."}, "notes": ["In our tests on crystals that have gaps under 1.5 eV and no Pb or Bi, the electronic permittivity was up to 40% off.", "The indices and the reflectance, at normal incidence, hold well below the gap and above the vibrations, and the polarisability is by Clausius and Mossotti's relation. A single permittivity is a mean over directions, and the single index and the reflectance follow from the mean electronic permittivity. The principal indices are listed lowest first, and the birefringence is their spread.", "Tensors have x along a and y in the plane of a and b, and a Born tensor is that of the atom at its site's listed position, with a row for each direction of the field. An element's sites are numbered in the structure's order.", "The listed frequencies are harmonic, at Γ and transverse, with each degenerate set given once. Stability away from Γ wasn't calculated.", "The static permittivity is for a cell that keeps its shape, so it leaves out any part from a piezoelectric strain.", "The values leave out spin–orbit coupling.", "The remaining notes are on the crystal's structure and ground state.", "r²SCAN+rVV10 puts Cu's and Ag's filled d levels too high, so such a compound's gap is typically 0.6 to 1.1 eV too narrow, and can close.", "With spin–orbit coupling a gap in r²SCAN+rVV10 is usually too narrow, so it needn't be nearer the real one than the gap without."], "structure": {"cell": {"a": 6.412, "c": 12.382}, "sites": [["Ag", "2a", 0, 0, 0], ["Ag", "2c", 0, 0.5, 0.25], ["In", "2b", 0, 0, 0.5], ["Al", "2d", 0, 0.5, 0.75], ["Te", "8g", 0.2373, 0.2584, 0.8693]], "relaxed_in": "r²SCAN+rVV10", "starting_structure": "a calculated one, made by putting other elements into a structure from the Materials Project or the Crystallography Open Database and relaxing it with the learned potential PET-OMat"}, "values": {"static_permittivity": 10.7, "electronic_permittivity": 8.55, "ionic_permittivity": 2.16, "refractive_index": 2.92, "principal_refractive_indices": [2.923, 2.923, 2.925], "birefringence": 0.002, "reflectance_below_the_gap": 0.24, "electronic_polarisability_Å3_per_formula_unit": 43.5, "static_permittivity_tensor": [[10.6, 0, 0], [0, 10.6, 0], [0, 0, 10.9]], "electronic_permittivity_tensor": [[8.54, 0, 0], [0, 8.54, 0], [0, 0, 8.55]], "born_charges_e": [{"site": "Ag1", "mean": 1.11, "tensor": [[1.11, 0.08, 0], [-0.08, 1.11, 0], [0, 0, 1.11]]}, {"site": "Ag2", "mean": 1.1, "tensor": [[1.2, -0.06, 0], [0.06, 1.2, 0], [0, 0, 0.91]]}, {"site": "In", "mean": 2.79, "tensor": [[2.69, 0.14, 0], [-0.14, 2.69, 0], [0, 0, 2.99]]}, {"site": "Al", "mean": 2.42, "tensor": [[2.36, -0.46, 0], [0.46, 2.36, 0], [0, 0, 2.53]]}, {"site": "Te", "mean": -1.86, "tensor": [[-2.01, 0.14, -0.65], [-0.01, -1.67, 0.12], [-0.55, 0.19, -1.88]]}], "infrared_active_frequencies_cm-1": [27, 48, 55, 61, 111, 126, 131, 135, 168, 172, 297, 304], "permittivity_that_each_adds": [0.01, 0.05, 0.01, 0.1, 0.31, 0.1, 0.24, 0.13, 0.43, 0.18, 0.2, 0.38], "other_optical_frequencies_cm-1": [121, 126, 143], "highest_polar_longitudinal_frequency_cm-1": 315}, "ground_state": {"method": "r²SCAN+rVV10", "program": "dft", "energy_above_hull_meV_per_atom": 0, "magnetic_order": "none"}, "notes_on_the_results": {"notes": ["Of the 2.16 that the ions add to the mean permittivity, 0.43 comes from the vibration at 168 cm⁻¹ (kinetic energy 50% In and 49% Te), 0.38 from that at 304 cm⁻¹ (88% Al and 12% Te) and 0.31 from that at 111 cm⁻¹ (61% Ag and 30% Te). The lowest vibration that adds 0.1 or more is at 61 cm⁻¹ (49% Te, 24% In and 21% Ag), and adds 0.10. The polar vibrations' mean frequency, weighted by what each adds and taken over inverse squares, is 139 cm⁻¹. That leaves out those under 61 cm⁻¹, which together add only 0.08.", "The lowest optical vibration's kinetic energy is 53% Ag and 41% Te, and the highest one's 88% Al and 12% Te."]}, "run_times": {"this_property": ["r²SCAN+rVV10 finite-difference Γ-point phonons with their ground state (8 atoms, 5×5×5 k-mesh): 3.3 min on 16 vCPUs (AMD EPYC).", "r²SCAN DFPT permittivity and Born charges with their ground state (8 atoms, 5×5×5 k-mesh, 6×6×6 k-mesh for the field's response in a reduced basis): 4.2 min on 16 vCPUs (AMD EPYC).", "Together these used 2.0 vCPU-hours."]}}